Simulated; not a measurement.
{"formula": "Tl3Mn2GeCl9", "space_group": "P-3m1", "property": "altermagnetism and spin splitting", "method": {"name": "r²SCAN+U+rVV10 (U = 1.7 eV on Mn)", "program": "dft", "known_error": "Its classing of a given order agreed with a second analysis for all 137 antiferromagnets in our tests, so it is as sure as the calculated order and structure."}, "notes": ["In the calculated order, spins are opposed in all of the Mn–Mn pairs at 4.99 Å and in none at 7.14 Å. The real crystal's pattern can be another.", "The values leave out spin–orbit coupling.", "The remaining notes are on the crystal's structure and ground state.", "In our tests on five chlorides and bromides, the gap in r²SCAN with a U was up to 1.5 eV too narrow.", "With spin–orbit coupling a gap in r²SCAN+U+rVV10 is usually too narrow, so it needn't be nearer the real one than the gap without.", "r²SCAN+U+rVV10 can choose the wrong magnetic order, or give one to a crystal that really has none."], "structure": {"cell": {"a": 7.139, "c": 8.756}, "sites": [["Tl", "1a", 0, 0, 0], ["Tl", "2d", "1/3", "2/3", 0.3343], ["Mn", "2d", "1/3", "2/3", 0.8394], ["Ge", "1b", 0, 0, 0.5], ["Cl", "3e", 0.5, 0, 0], ["Cl", "6i", 0.1702, 0.8298, 0.6724]], "relaxed_in": "r²SCAN+U+rVV10 (U = 1.7 eV on Mn)", "starting_structure": "a calculated one from the Alexandria database"}, "values": {"is_altermagnet": false, "largest_spin_moment_within_a_sphere_μB": 4.42}, "ground_state": {"method": "r²SCAN+U+rVV10", "program": "dft", "energy_above_hull_meV_per_atom": 40, "magnetic_order": "antiferromagnetic"}, "notes_on_the_results": {"notes": ["It isn't an altermagnet, since an inversion takes one spin's atoms to the other's, which makes the two spins' bands the same at every k-point. None of the orders that were searched is one."]}}